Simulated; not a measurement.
{"formula": "BeGaVO4", "space_group": "Cmcm", "property": "effective masses", "method": {"name": "r²SCAN+U without spin–orbit coupling or phonons, as the bare bands' conductivity masses, averaged over each edge's carriers at 300 K", "program": "The DFT code and BoltzTraP2 26.3.1"}, "notes": ["A carrier's mass is the harmonic mean over directions.", "The distance to the next band is the least at one k-point, among the states within 0.1 eV of the edge.", "The masses are averaged over magnetic domains.", "The moments are held in their order, which a real crystal may have lost at 300 K. Another order, even of nearly the same energy, can halve or double a heavy mass.", "These masses can depend strongly on the U, and with the same U two codes differed by a quarter in one of our tests. Real carriers in such a crystal may hop as small polarons, which are left out.", "The remaining notes are on the crystal's structure and ground state.", "In our tests on oxides, the gap in r²SCAN with a U missed measured ones by 0.5 eV on average, and was about as often too wide as too narrow.", "r²SCAN+U can choose the wrong magnetic order, or give one to a crystal that really has none."], "caution": "Some of these results are doubtful; see the notes after them.", "values": {"electron_mass_mₑ": 9.5, "electron_masses_by_direction_mₑ": {"along b": 6.8, "along c": 12, "along a": 12}, "electron_density_of_states_mass_mₑ": 8.1, "effective_density_of_conduction_states_at_300_K_per_cm3": 5.8e+20, "distance_to_the_next_conduction_band_of_its_spin_eV": 0.0, "hole_mass_mₑ": 5.2, "hole_masses_by_direction_mₑ": {"along b": 4.0, "along c": 4.1, "along a": 11}, "hole_density_of_states_mass_mₑ": 8.1, "effective_density_of_valence_states_at_300_K_per_cm3": 5.8e+20, "distance_to_the_next_valence_band_of_its_spin_eV": 0.0}, "structure": {"cell": {"a": 5.515, "b": 8.251, "c": 5.801}, "sites": [["Be", "4c", 0, 0.346, 0.25], ["Ga", "4c", 0, 0.6536, 0.25], ["V", "4a", 0, 0, 0], ["O", "8f", 0, 0.2368, 0.0228], ["O", "8g", 0.2332, 0.4846, 0.25]], "relaxed_in": "r²SCAN+U (U = 1 eV on V)", "starting_structure": "a calculated one from the Alexandria database"}, "ground_state": {"method": "r²SCAN+U", "program": "dft", "energy_above_hull_meV_per_atom": 60, "magnetic_order": "antiferromagnetic"}, "notes_on_the_results": {"notes": ["The gap of these bands, 1.74 eV, is well under HSE06's, 3.37, but HSE06 can overstate the gaps of such compounds, so either may be the nearer.", "The magnetic cell is twice as large as the crystal's primitive cell. That folds the bands, so the next band can be the same one, brought from another wavevector.", "A check of the slopes at some points suggests that the interpolation makes the holes about 10% too heavy."], "on_the_method": {"known_error": "We have no test on magnets or on bands as narrow as its electrons' and holes', whose masses depend strongly on the functional and the U, and whose real carriers often hop as small polarons."}}, "run_times": {"this_property": ["r²SCAN+U single point with band energies, 5 runs (28 atoms, 144 k-points, spin-polarised): from 25 s (bands at 260 k-points) to 2.4 min (bands at 320 k-points) on 16 vCPUs, summing to 6.2 min.", "BoltzTraP2, band interpolation and Boltzmann transport (28 atoms, 12 bands, 579 irreducible k-points): 9 s on 4 vCPUs (AMD EPYC).", "Together these used 1.7 vCPU-hours."]}}